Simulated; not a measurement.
{"formula": "Ca2Pt7CuP3", "space_group": "I-4m2", "property": "optical response and colour of a metal", "method": {"name": "r²SCAN", "program": "dft", "known_error": "In our tests on 21 metals, its reflectance near 633 nm missed the measured one by 4 percentage points in the median, but by 19 to 28 in copper, TiN and AuAl₂, and in an earlier test by 38 in VN."}, "notes": ["The spectrum is that of independent particles, without local fields or spin–orbit coupling. The free electrons' damping isn't calculated, but taken as 0.1 eV. The transitions between bands are smeared by 0.1 eV, and their lifetimes, which would smooth peaks and dips, are left out.", "A reflectance is a flat surface's at normal incidence, and the colour is that of its mirror reflection in daylight. They and ε are means over polarisations. The film is free-standing and has that mean ε, and the sunlight is AM1.5G. The sphere is far smaller than the wavelength, and a value for a range is a mean over photon energy.", "The lowest plasmon is taken as the first energy at which ε₁ rises through zero with an ε₂ under 2, or under 5 if that zero is sharp. The strongest peak of energy loss can lie far higher. Over 8 eV ε₁ often grazes zero, so the plasmon can be many eV wide, and another zero could have counted. Its energy hasn't been tested against measurement."], "structure": {"cell": {"a": 4.034, "c": 26.475}, "sites": [["Ca", "4e", 0, 0, 0.3359], ["Pt", "2a", 0, 0, 0], ["Pt", "4e", 0, 0, 0.2069], ["Pt", "4f", 0, 0.5, 0.0719], ["Pt", "4f", 0, 0.5, 0.5729], ["Cu", "2b", 0, 0, 0.5], ["P", "2c", 0, 0.5, 0.25], ["P", "4e", 0, 0, 0.1209]], "relaxed_in": "r²SCAN", "starting_structure": "a calculated one, made by putting other elements into a structure from the Materials Project or the Crystallography Open Database and relaxing it with the learned potential PET-OMat"}, "values": {"unscreened_plasma_energy_of_free_electrons_eV": 2.94, "least_unscreened_plasma_energy_over_polarisations_eV": 1.58, "polarisation_of_plasmon_and_onset": "across c", "lowest_plasmon_eV": 15.89, "interband_onset_eV": null, "reflectance_percent": {"450 nm": 48, "550 nm": 55, "633 nm": 60, "650 nm": 60}, "permittivity_at_633_nm": {"ε1": -5.2, "ε2": 21}, "interband_ε2": {"0.5 eV": 52, "0.75 eV": 49, "1 eV": 49, "1.25 eV": 39, "1.5 eV": 27, "2 eV": 20, "3 eV": 11, "5 eV": 6.5}, "plasmonic_quality_−ε1/ε2_at_633_nm": 0.25, "colour_CIELAB": {"L*": 79, "a*": 0, "b*": 7, "C*": 7}, "sunlight_absorbed_by_an_opaque_piece_percent": 41, "daylight_through_a_10_nm_film_percent": 26, "width_of_hyperbolic_range_eV": 0.0, "absorption_of_a_small_sphere_in_water_um2_per_um3": {"400 to 700 nm": 19, "700 to 1350 nm": 4.5}, "mean_interband_ε2_from_800_to_2500_nm": 43}, "ground_state": {"method": "r²SCAN", "program": "dft", "energy_above_hull_meV_per_atom": 7, "magnetic_order": "none"}, "notes_on_the_results": {"notes": ["The free electrons' plasma energy is 2.94 eV (3.4 across c and 1.6 along c). The plasmon is given for light polarised across c, where the crystal conducts best. That polarisation's ε₁ first rises through zero at 0.59 eV, but with an ε₂ of 60 that is too damped to count as a plasmon. The lowest zero that is sharp, or has little loss, is the plasmon at 15.89 eV.", "For light polarised across c, the ε₂ of the transitions between bands is already over 1 at 0.3 eV, the lowest energy that is looked at, so no onset is given. A clear window, in which it stays under 1 just above the plasmon, is looked for only where the plasmon lies under 5 eV.", "At 633 nm, depending on the polarisation, it reflects 58% across c and 63% along c, a contrast of 5 points.", "The absorption of a small sphere of it in water has no strong, clear peak between 0.5 and 5 eV, but rises to 59 μm² per μm³ by 5 eV. The sphere's plasmon needs ε₁ near −3.5 and a small ε₂.", "From 0.81 eV to 1.36 eV, ε₁ is negative for one polarisation and positive for another, and that is the widest of several such stretches. But to count as hyperbolic it has to be larger in size than ε₂ in both, and no such range is 0.05 eV wide. Within that stretch it comes nearest at 1.18 eV, where ε is −13 + 37i across c and 20 + 55i along c."]}, "run_times": {"this_property": ["r²SCAN single point with independent-particle optics (13 atoms, 288 k-points, 202 bands, k·p interpolation between the k-points): 3.0 min on 4 vCPUs (AMD EPYC)."]}}